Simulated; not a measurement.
{"formula": "WSb2O6", "space_group": "P-1", "property": "point defect", "of": {"defect": "Nb on W's site", "site": ["W", "2i", 0.2681, 0.7734, -0.0002]}, "method": {"name": "r²SCAN supercell at one k-point, searched from several starting structures in PBEsol, relaxed in VASP, given its energies by single points in our DFT code, corrected for its size, and set against HSE06's band edges", "program": "VASP 6.6.1 for the supercells' structures, with our DFT code for their energies, our DFT code for the band edges and the permittivity, and pydefect 0.10.1 for the correction", "known_error": "Twenty-four acceptors' levels were 0.26 eV from measured ones on average, and mostly too deep, and localised holes were up to 0.8 eV too deep; formation energies were 0.5 eV off for Schottky and Frenkel pairs, nearly all in halides, and a like calculation of neutral oxygen vacancies was 0.8 eV off. All those tests but the oxygen vacancies' had VASP's energies for the supercells, and not our DFT code's. The cells weren't relaxed again in our DFT code, which would usually change the energies only slightly."}, "notes": ["Where Nb has a partly filled d or f shell, its levels are less sure, since r²SCAN misplaces such a shell.", "Only the nearest neighbours are listed, so longer bonds may be left out. In such a compound of W, HSE06's gap may be too wide as well as too narrow, and the levels' depths err with it. The edges' error also passes into the formation energies of charged states, and of those with a shallow or localised carrier.", "The remaining notes are on the crystal's structure and ground state.", "The gap in r²SCAN is typically 20 to 30% too narrow, by our tests."], "caution": "Some of these results are doubtful; see the notes after them.", "structure": {"cell": {"a": 7.471, "b": 7.501, "c": 10.252, "alpha": 70.81, "beta": 71.17, "gamma": 83.31}, "sites": [["W", "2i", 0.2277, 0.2714, 0.0107], ["W", "2i", 0.2681, 0.7734, -0.0002], ["Sb", "2i", 0.0683, 0.1255, 0.671], ["Sb", "2i", 0.1279, 0.5683, 0.6682], ["Sb", "2i", 0.3787, 0.9235, 0.3335], ["Sb", "2i", 0.425, 0.374, 0.3319], ["O", "2i", 0.0246, 0.7439, 0.9432], ["O", "2i", 0.0895, 0.7337, 0.1866], ["O", "2i", 0.1241, 0.8023, 0.434], ["O", "2i", 0.1942, 0.3774, 0.5635], ["O", "2i", 0.2424, 0.0895, 0.1852], ["O", "2i", 0.2504, 0.4747, 0.0599], ["O", "2i", 0.2453, 0.0253, 0.9435], ["O", "2i", 0.2659, 0.4031, 0.813], ["O", "2i", 0.3079, 0.1173, 0.4354], ["O", "2i", 0.3833, 0.69, 0.5626], ["O", "2i", 0.4011, 0.7576, 0.8147], ["O", "2i", 0.4749, 0.7541, 0.0577]], "relaxed_in": "r²SCAN", "starting_structure": "a calculated one from the Materials Cloud three-dimensional crystals database, as copied in the data set Massive Atomic Diversity"}, "values": {"host_band_gap_eV": 2.44, "stable_charges": [0, -1], "further_charges_may_be_stable": true, "transition_levels": [{"charges": "0/-1", "above_valence_band_eV": 0.54, "below_conduction_band_eV": 1.91, "kind": "hole localised at the defect"}], "formation_energy_with_fermi_level_at_valence_band_top_eV": {"0": 1.44, "-1": 1.97}, "formation_energy_with_fermi_level_in_mid_gap_eV": 0.75, "growth_for_these_energies": {"favours_the_defect": "most", "chemical_potentials_from_elements_at_0_K_eV": {"Nb": -5.39, "W": -3.57}, "in_equilibrium_with": ["solid SbO₂ from the Materials Project", "solid NbSbO₄ from the Materials Project"]}, "unpaired_electrons": {"0": 1, "-1": 0}}, "ground_state": {"method": "r²SCAN", "program": "our DFT code", "energy_above_hull_meV_per_atom": 0, "magnetic_order": "none"}, "notes_on_the_results": {"notes": ["Charges from +1 to −1 were calculated, in a supercell of 72 atoms whose images lie 10.0 Å apart. There, at one mean-value k-point, away from Γ, VASP relaxed ten defect structures with PBEsol, and then, with r²SCAN, the best at each charge that the defect held. A relaxation stops, often at its first step in the second functional, once it is predicted to gain under 4 meV more in the first or 8 meV in the second, and that gain is counted. One that runs out of steps may have up to 50 meV left. The size correction (after Kumagai and Oba) uses a static permittivity of 19 to 76 by axis. Of two sites it is on the one that is lowest at a charge of −1, by 0.02 eV in PBEsol. Its other charges were started only there, and on another site its levels may differ.", "Aligned by the mean electrostatic potential, HSE06's valence-band top lies 0.42 eV below r²SCAN's, and its conduction-band bottom 0.30 eV above r²SCAN's, whose gap is 1.72 eV with the supercell's settings. These values leave out spin–orbit coupling, which narrows the ground state's gap by 0.02 eV. Unless it is said below, a deep level stays put while those edges move, so its depth changes by that edge's shift.", "The formation energies and levels are from single points in our DFT code with r²SCAN, at the same k-point, on the structures that VASP relaxed: the perfect cell's and the defect's at charges of +1, 0 and −1, and also as the trapped hole distorts it. The elements' energies are our DFT code's too, as the chemical potentials are. The structures, the spins, the orbitals that decide which states count and the relaxation that follows a capture are VASP's. So are r²SCAN's own gap and band edges above, and the energy by which the perfect crystal traps a carrier, which therefore compares only roughly with the energies here.", "At the level (0/−1) the hole is localised on and around one Sb (one with 5 O neighbours). Its energy is taken from the orbital that it empties, in the distorted cell with that orbital filled, since r²SCAN would spread it out, and moves with the valence-band top from r²SCAN to HSE06. In our tests holes that spread this far over their neighbours came out 0.2 to 0.3 eV too deep in a cell of the usual size. It isn't known whether the defect can turn positive, since no starting structure put a second hole into the first one's distortion.", "At a charge of −1, it has 6 O at 1.88 to 2.21 Å, where W had 6 O at 1.79 to 2.14 Å. At a charge of 0 the defect has the localised hole. 31% of its orbital is on one Sb, with 42% in all on four O nearby. The Sb's 5 bonds to O, of 1.99 to 2.56 Å, change by between −0.35 and +0.07 Å. The Sb moves 0.22 Å relative to those neighbours.", "The following capture's numbers are only for information, and aren't settled, since the carrier is loosely trapped, and in GaN such a one's emission came out 0.8 eV too low. At a charge of 0 the defect can capture an electron from the conduction-band bottom, which frees 1.91 eV. The atoms then move, by 3.8 amu^½ Å in mass-weighted distance, and give 0.81 eV to phonons, so the emission peaks at 1.10 eV. Of that relaxation, 0.26 eV is the correction for the cell's size, mostly for the ions' polarisation beyond it. The motion and its forces are only those within the cell. By the forces that set off that motion, the phonons' mean energy is 61 meV, and so the Huang–Rhys factor is 13. That makes the band 0.52 eV wide at half its height in the cold, and 0.58 eV at 300 K. The two states' parabolas cross 0.37 eV up, which is the classical barrier to capture without light. Any error in HSE06's gap passes into these energies.", "By this method a hole also traps itself in the perfect crystal, by 0.35 eV, so no more than the rest of its depth binds it to the defect.", "O₂ is taken as no richer than at 1000 K and 1 bar, and all else is at 0 K. With the Fermi level less than 0.47 eV below the conduction-band bottom its energy is below zero, so it would form until it had pushed the Fermi level back."]}, "run_times": {"this_property": ["Our DFT code, r²SCAN single point (36 atoms, 18 k-points): 23 s on 4 vCPUs (Intel Xeon 6975P-C).", "Our DFT code, HSE06 single point (36 atoms, 18 k-points): 93 s on 32 vCPUs (AMD EPYC).", "Our DFT code, r²SCAN single point with band energies (36 atoms, 45 k-points, bands at 4 k-points): 56 s on 4 vCPUs (Intel Xeon 6975P-C).", "Our DFT code, r²SCAN DFPT Γ-point phonons, permittivity and Born charges with their ground state (36 atoms, 40 k-points, further k-points of its own for the field's response): 6.6 min on 16 vCPUs (AMD EPYC).", "Our DFT code, r²SCAN DFPT Γ-point phonons with their ground state (36 atoms, 140 k-points): 23 min on 16 vCPUs (AMD EPYC).", "pydefect, finite-size charge corrections, 16 runs: 2 to 6 s each on 4 vCPUs, summing to 42 s.", "Our DFT code, r²SCAN single point, 5 runs (72 atoms, 1 k-point): from 30 s (charged cell) to 1.8 min on 4 vCPUs (Intel Xeon), summing to 4.5 min.", "Our DFT code, r²SCAN single point with band energies (36 atoms, 45 k-points, bands at 12 k-points): 3.3 min on 4 vCPUs (Intel Xeon).", "Its runs, timed or not, include those on the perfect crystal, and any on an element, but not those behind its hull of competing phases."]}}